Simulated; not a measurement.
{"formula": "AgAu3In", "space_group": "P2_1/m", "property": "relaxed structure and formation energy", "method": {"name": "r²SCAN", "program": "dft", "known_error": "On alloys and other crystals with few anions or none in our tests, it missed measured formation enthalpies by 0.05 eV per atom and volumes by 1.5% on average. Its competing phases and elements may have used any of our builds. Put on one zero, their energies agreed within 0.13 meV per atom in nine of ten, but about one magnetic run in fifty ended in another state."}, "notes": ["A learned potential took the relaxation's first steps, and DFT finished it. No distortion of lower symmetry was looked for, except any that an order of spins or orbitals brings, so the crystal may be unstable against one.", "The values with spin–orbit coupling rest on a further run, with no atom moved. All the others leave it out.", "The hull is built from a list of measured and predicted phases of these elements, in the same method. Most of those were relaxed by a learned potential and then loosely by DFT, which in a few left the potential's cell as it was.", "In our tests the cohesive energies of 22 transition metals missed by 0.4 eV per atom on average, and a compound carries its elements' errors in proportion.", "The states at the Fermi level are averaged over about 0.1 eV.", "A label such as Au1 counts that element's sites, in the structure's order.", "The formation energy is relative to fcc Ag, fcc Au and tetragonal In.", "Our list of phases has no other structure of this formula, so none was compared."], "structure": {"cell": {"a": 5.138, "b": 4.882, "c": 7.725, "beta": 109.64}, "sites": [["Ag", "2e", 0.2415, 0.25, 0.1835], ["Au", "2e", 0.0554, 0.25, 0.7882], ["Au", "2e", 0.4516, 0.25, 0.5897], ["Au", "2e", 0.6563, 0.25, 0.9897], ["In", "2e", 0.8324, 0.25, 0.3816]], "relaxed_in": "r²SCAN", "before_relaxation": {"source": "a calculated one from the Alexandria database", "space_group": "P2_1/m", "cell": {"a": 5.291, "b": 4.884, "c": 7.751, "beta": 109.84}, "sites": [["Ag", "2e", 0.2341, 0.25, 0.1843], ["Au", "2e", 0.059, 0.25, 0.7876], ["Au", "2e", 0.4576, 0.25, 0.5919], ["Au", "2e", 0.652, 0.25, 0.988], ["In", "2e", 0.8233, 0.25, 0.381]]}}, "values": {"formation_energy_eV_per_atom": -0.112, "energy_above_hull_meV_per_atom": 40, "cohesive_energy_eV_per_atom": 3.22, "band_gap_eV": 0.0, "states_at_fermi_level_per_eV_per_atom": 0.28, "unenhanced_sommerfeld_coefficient_mJ_per_K2_per_mol_of_atoms": 0.66, "density_g_per_cm3": 14.8, "volume_Å3_per_atom": 18.25, "magnetic_order": "none", "formation_energy_with_spin_orbit_eV_per_atom": -0.11, "band_gap_with_spin_orbit_eV": 0.0, "states_at_fermi_level_with_spin_orbit_per_eV_per_atom": 0.29, "dimensions_of_bonding": 3, "is_polar": false, "nearest_neighbours_Å": {"Au–In": 2.85, "Ag–Au": 2.87}, "neighbours": {"Ag": "10 Au at 2.87 to 3.11 Å and 2 In at 2.90 and 2.99 Å [anticuboctahedron]", "Au1": "3 Ag (1 at 2.88 and 2 at 2.93 Å), 3 In (2 at 2.92 and 1 at 2.96 Å) and 6 Au at 2.93 to 3.06 Å [anticuboctahedron]", "Au2": "4 In (2 at 2.89, 1 at 2.92 and 1 at 3.04 Å), 5 Au (1 at 2.91, 3 at 2.93 and 1 at 2.96 Å) and 3 Ag (1 at 2.96 and 2 at 3.11 Å) [anticuboctahedron]", "Au3": "1 In at 2.85 Å, 4 Ag (1 at 2.87, 2 at 2.91 and 1 at 2.99 Å) and 7 Au at 2.91 to 3.06 Å [anticuboctahedron]", "In": "8 Au at 2.85 to 3.04 Å, 2 Ag at 2.90 and 2.99 Å and 2 In at 3.19 Å [anticuboctahedron]"}, "shortest_distances_of_other_pairs_Å": {"Ag–Ag": 3.93}, "lowest_mixture_of_other_formulas": [{"formula": "AuIn", "space_group": "Cmcm", "share_of_atoms": 0.4, "formation_energy_eV_per_atom": -0.28, "structure_is_from": "our own calculations"}, {"formula": "Ag2Au3", "space_group": "P4/m", "share_of_atoms": 0.333, "formation_energy_eV_per_atom": -0.071, "structure_is_from": "OQMD"}, {"formula": "AgAu3", "space_group": "Pm-3m", "share_of_atoms": 0.267, "formation_energy_eV_per_atom": -0.06, "structure_is_from": "the Materials Project"}], "energy_above_that_mixture_meV_per_atom": 40}, "notes_on_the_results": {"notes": ["The relaxed crystal is itself among the listed phases, one from Alexandria.", "No lower state came from starting with parallel spins."]}, "run_times": {"relaxation_and_ground_state": ["The learned potential PET-MAD, first guess at the structure, which DFT may not use (10 atoms): 11 s on 4 vCPUs (Intel Xeon).", "r²SCAN single point, 5 runs (10 atoms): from 12 s (60 k-points, spin-polarised) to 58 s (490 k-points) on 4 vCPUs, summing to 2.2 min.", "r²SCAN relaxation, 2 runs (10 atoms): 15 s (216 k-points, 8 steps) and 16 s (490 k-points, 6 steps) on 16 vCPUs.", "r²SCAN single point with band energies (10 atoms, 240 k-points, bands at 344 k-points): 72 s on 4 vCPUs (Intel Xeon Platinum 8488C).", "r²SCAN single point with density of states (10 atoms, 96 k-points, 768-point k-mesh for the density of states): 22 s on 4 vCPUs (AMD EPYC 9R45).", "r²SCAN+SOC single point with density of states (10 atoms, 96 k-points, 768-point k-mesh for the density of states): 4 s on one H100 GPU.", "Together these used 24 vCPU-minutes and 4 s of an H100."]}}